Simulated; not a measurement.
{"formula": "Cs2PbSn2S4", "space_group": "C2/m", "property": "refractive index and optical absorption", "method": {"name": "r²SCAN+rVV10 by independent particles, moved to HSE06's gap, without excitons, local fields, phonons or spin–orbit coupling", "program": "dft", "known_error": "In our tests on 54 crystals with direct gaps over 1.2 eV, it missed the refractive index measured below the gap by 3% on average, while Abbe numbers were about a quarter too high, and absorption near the edge was often only half the measured."}, "notes": ["If p, d or f levels of Pb form a band edge, spin–orbit coupling mixes them, which can brighten a weak or forbidden transition, though not one that parity forbids, and can shrink the spread between polarisations.", "The onsets share the error of HSE06's gap. In our tests on 150 semiconductors to which it gave 1 to 4 eV, HSE06 missed the measured gap by 0.3 eV on average, and was up to about 1 eV too narrow in ionic ones.", "Coordinates of k are in the reciprocal axes of the conventional cell."], "caution": "Some of these results are doubtful; see the notes after them.", "structure": {"cell": {"a": 17.736, "b": 4.082, "c": 8.789, "beta": 118.24}, "sites": [["Cs", "4i", 0.1157, 0, 0.5337], ["Pb", "2a", 0, 0, 0], ["Sn", "4i", 0.3052, 0, 0.9489], ["S", "4i", 0.186, 0, 0.2369], ["S", "4i", 0.4541, 0, 0.1954]], "relaxed_in": "r²SCAN+rVV10", "starting_structure": "a calculated one from the Alexandria database"}, "values": {"refractive_index_at_long_wavelengths": 2.74, "electronic_permittivity": 7.52, "refractive_index_at_589_nm": 3.15, "refractive_index_at_589_nm_by_polarisation": {"perpendicular to the ab plane": 2.65, "along a": 2.77, "along b": 3.88}, "birefringence_at_long_wavelengths": 0.519, "birefringence_at_589_nm": 1.23, "abbe_number": null, "onset_of_direct_absorption_at_1_per_μm_eV": 1.43, "onset_above_band_gap_eV": 0.14, "onset_of_direct_absorption_at_10_per_μm_eV": 2.24, "direct_absorption_at_589_nm_per_μm": 6.5, "efficiency_of_an_ideal_solar_cell_0.5_μm_thick_by_direct_absorption_percent": 28.8}, "ground_state": {"method": "r²SCAN+rVV10", "program": "dft", "energy_above_hull_meV_per_atom": 38, "magnetic_order": "none"}, "notes_on_the_results": {"notes": ["Every transition is moved up by 0.29 eV, which makes the least direct gap 1.40 eV, as in HSE06. The band gap in HSE06 is 1.29 eV, and without phonons nothing is absorbed between the two.", "The transition across r²SCAN+rVV10's least direct gap, at a point near k = (0.01, 0.11, 0.5), is weak: its Kane energy 2|p|²/m is 0.68 eV, as a mean over polarisations. The first transition at that point whose mean Kane energy is 1 eV or more lies 1.07 eV higher.", "Some polarisation reaches 1 per μm at 1.40 eV, and at 2.54 eV all of them do, a spread of 1.14 eV. The first polarisation lies along b and the last at 55° from c, 90° apart.", "Up to 8 eV, the mean ε₂, smoothed by 0.1 eV, has peaks of 5.9 at 2.5 eV and 11 at 4.6 eV.", "Light of 589 nm lies above the direct gap, so the index there is the real part of a complex one, which we haven't tested and which can change fast with the wavelength. The mean index doesn't rise from 656 nm to 486, where it is 2.92 and 2.84, so it has no Abbe number.", "Sunlight (AM1.5G) offers 36.0 mA/cm² above the band gap of 1.29 eV, of which a film 500 nm thick on a mirror, with no reflection at its front, absorbs 31.6 by direct transitions. With only the radiative loss of a perfect absorber with that gap, a film's efficiency would be 28.8%.", "Spin–orbit coupling, which is left out, narrows the least direct gap by 0.09 eV, and may move the onsets by as much.", "The remaining notes are on the crystal's structure and ground state.", "Spin–orbit coupling narrows the gap in r²SCAN+rVV10 little, if at all. In our tests on such compounds of Pb, Bi or Po, that gap was typically 20 to 30% narrower than HSE06's, which may itself be too wide."]}, "run_times": {"this_property": ["HSE06 single point with band energies (9 atoms, 60 k-points, bands at 5 k-points): 26 s on 16 vCPUs (Intel Xeon).", "r²SCAN+rVV10 single point with independent-particle optics (9 atoms, 64 k-points, 32-point k-mesh for the optics, 92 bands, k·p interpolation between the k-points): 62 s on 4 vCPUs (Intel Xeon).", "r²SCAN+rVV10 single point with independent-particle optics (9 atoms, 64 k-points, 1 k-point for the optics, 15 empty bands): 37 s on 4 vCPUs (Intel Xeon).", "Together these used 14 vCPU-minutes."]}}